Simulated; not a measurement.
{"step": "the N vacancy + H₂ → 2 H on its cations, in a cell of charge +1", "site": "a vacancy of N", "place": "3.3 Å into the GaN from interface 1, GaN(1-100) under SiO₂", "stack": "SiO₂ on GaN(1-100)", "series": ["the reactions of one N vacancy (at N119, a vacancy of N) in a stack of SiO₂ on GaN(1-100), by the reagent", "the step the N vacancy + H₂ → 2 H on its cations, in a cell of charge +1, at the N vacancy of GaN in a stack of SiO₂ on GaN(1-100), by its depth at interface 1, GaN(1-100) under SiO₂"], "model": "The clean cell has 269 atoms and is 12.7 × 10.4 Å in the plane. It repeats 13 Å of GaN and 12 Å of amorphous SiO₂, with no vacuum. In the plane the GaN has r²SCAN's lattice constant (a = 3.184 Å). The film is one small, fully bonded network of about 2.2 g/cm³, which stands in for the glass. Each face has seven Ga–O and seven N–Si bonds to the film. The cell is one of 48 networks that were annealed by switching bonds under a model of springs, with four H atoms on chosen sorts of site. The learned potential PET-MAD relaxed the lowest, and r²SCAN chose among eight for a low energy, a clean gap, a small field in the channel and a usual density. The cell was aged until 47 anneals and pushes with PET-MAD proposed nothing that r²SCAN put 0.01 eV lower. r²SCAN then relaxed its atoms and its period. A real interface has many local structures, and this is only one.", "method": "Plane-wave PAW DFT in our DFT code, with waves that fade out about a cutoff of 510 eV and end at 561, the one k-point (¼, ¼, ¼) and 0.01 eV of Gaussian smearing. A model of springs sketched routes for this step, with its possible partners and the sides from which they meet. PET-MAD and another learned potential followed those, and proposed 3 routes. The meta-GGA r²SCAN took a single point at each one's top, and relaxed the ends of each, with all atoms free in a fixed lattice. It ran a climbing-image nudged elastic band of five inner images on 1 of them. That path dipped under an end, so it was run again from the dip. The screened hybrid HSE06 then relaxed that route's ends and band again. The values in the double range-separated hybrid HISS are single points on HSE06's structures. A charge's periodic images are removed by this study's own solution of Komsa and Pasquarello's model for layered dielectrics. A band edge is the bulk's in the same functional, lined up by the potential in its layer. Every functional's start, top and end were solved with a search for lower electronic states. This is one step at one site of one model, and another mechanism can be lower. The energies have no vibrations, tunnelling or temperature.", "known_errors": "Against 10 measured activation energies of H₂'s reaction with dangling bonds and of the H's loss, with zero-point terms, HSE06 was 0.35 eV off on average (16% of their size). That missed our marks, but beat predicting no change between like cases. The others' mean misses were: HISS 0.36 eV (17%), r²SCAN 0.39 eV (18%). At the Si and Ge of a channel, its barriers counted from H₂ in the gas were on average 0.33 eV too low (21%), and its energies to free an H atom 0.48 eV too high (18%). Some of the measured barriers count from H₂ dissolved in the oxide, which could move that first error by 0.1 eV (6%) either way. Those are all in Si, SiGe, SiC or SiO₂, and no other material's, passivant's or step's energy was checked. In 162 cases drawn at random, a wider search from another seed found a top over 0.1 eV lower in r²SCAN for 11, by up to 1.05 eV (65% of its barrier). In 124 cases, VASP's r²SCAN barrier on the same structures differed by 0.01 eV on average (0.9%).", "conventions": "The reaction energy is the end's less the start's. Each is this route's own local minimum, with the reactants or the products side by side, and their lowest form can lie well under it. Atoms keep their numbers in the clean stack, but for added ones and the site's own H, which follow those, and z runs across the layers. Each near atom is given in one periodic image, so a bond may cross the cell's edge. An IAO charge is an atom's charge in our DFT code's intrinsic atomic orbitals. This thin cell's gap is wider than the bulk's, so it can hold a carrier on atoms that it would leave in a thick layer.", "bonds_in_HSE06": {"broken": ["Ga131–O200", "H270–H271"], "formed": ["Ga99–H270", "Ga105–H270", "Ga131–H271"]}, "barrier_eV": {"HSE06": 0.19, "HISS": 0.19, "r²SCAN": 0.13}, "reverse_barrier_eV": {"HSE06": 1.19, "HISS": 1.41, "r²SCAN": 1.14}, "reaction_energy_eV": {"HSE06": -0.99, "HISS": -1.22, "r²SCAN": -1.0}, "agreement_of_the_functionals": {"spread_of_the_barrier": "0.06 eV, or 32% of HSE06's barrier", "all_give_the_reaction_energy_one_sign": true}, "paths": {"HSE06": {"distance_along_it_angstrom": [0.0, 0.21, 0.89, 1.28, 1.46, 1.98, 2.4], "uncorrected_energy_eV": [0.0, 0.01, 0.18, -0.13, -0.4, -0.95, -1.01], "lengths_angstrom": {"Ga99–H270": [2.69, 2.63, 2.32, 2.09, 1.98, 1.75, 1.73], "Ga99–H271": [3.45, 3.4, 3.17, 3.22, 3.25, 3.3, 3.24], "Ga105–H270": [2.34, 2.33, 2.17, 2.07, 2.06, 2.07, 1.92], "Ga117–H270": [2.35, 2.33, 2.15, 2.07, 2.05, 2.07, 2.26], "Ga131–O200": [2.11, 2.14, 2.59, 2.73, 2.78, 2.93, 3.01], "Ga131–H270": [2.25, 2.26, 2.38, 2.6, 2.72, 3.06, 3.17], "Ga131–H271": [2.0, 1.96, 1.72, 1.6, 1.58, 1.59, 1.6], "H270–H271": [0.76, 0.77, 0.92, 1.28, 1.46, 1.85, 1.93]}}, "r²SCAN": {"distance_along_it_angstrom": [0.0, 0.36, 0.8, 1.25, 1.71, 2.11, 2.56], "uncorrected_energy_eV": [0.0, 0.04, 0.12, -0.19, -0.81, -1.01, -1.02], "lengths_angstrom": {"Ga99–H270": [2.66, 2.52, 2.33, 2.07, 1.81, 1.73, 1.72], "Ga99–H271": [3.42, 3.28, 3.16, 3.2, 3.26, 3.26, 3.21], "Ga105–H270": [2.31, 2.27, 2.16, 2.06, 2.04, 2.06, 1.85], "Ga117–H270": [2.31, 2.25, 2.14, 2.05, 2.05, 2.06, 2.36], "Ga131–O200": [2.13, 2.26, 2.57, 2.76, 2.87, 2.99, 3.02], "Ga131–H270": [2.28, 2.32, 2.39, 2.62, 2.94, 3.16, 3.16], "Ga131–H271": [1.98, 1.86, 1.71, 1.58, 1.56, 1.59, 1.59], "H270–H271": [0.77, 0.79, 0.9, 1.29, 1.72, 1.92, 1.93]}}}, "hydrogen's_vibrations_in_r²SCAN": {"moving_atoms_with_all_others_held": ["H270", "H271"], "harmonic_modes_per_cm": {"start": [383, 548, 649, 684, 934, 3863], "top": [375, 547, 850, 975, 1282, 2147], "end": [585, 698, 801, 980, 1317, 1794]}, "note": "The top's unstable mode needs atoms that are held here, so it isn't among these, and the top's zero-point term keeps a mode too many.", "zero_point_energy_to_add_eV": {"barrier": {"H": -0.055, "D": -0.039}, "reverse_barrier": {"H": 0.0, "D": 0.0}, "reaction_energy": {"H": -0.055, "D": -0.039}}}, "rates": {"about": "Estimates as (kT/h) exp(−barrier/kT), with any zero-point term above, and with no entropy or tunnelling. They are for atoms that already lie as at that end, so the supply of a reactant isn't in them. A barrier under 0.15 eV has none, nor has a path with no top between its ends, or an end that is held or that lies over a dip. The isotope ratio is from the harmonic partition functions of the modes above. An error of 0.1 eV is a factor of 18 at 125 °C, and of 6 at 400 °C.", "reverse at 125 °C": {"log10_per_second": {"HSE06": -2.1, "HISS": -4.9, "r²SCAN": -1.5}, "spread_in_decades": 3.4, "rate_over_that_with_D_for_every_moving_H": 0.9}, "reverse at 400 °C": {"log10_per_second": {"HSE06": 4.2, "HISS": 2.6, "r²SCAN": 4.6}, "spread_in_decades": 2.0, "rate_over_that_with_D_for_every_moving_H": 0.9}}, "electrons_in_HSE06": {"gap of GaN, eV": 3.21, "start": {"iao_charges": {"H270": 0.08, "H271": -0.02, "Ga117": 0.66, "Ga105": 0.7, "Ga99": 0.58, "Ga131": 0.91}, "localised orbitals over the valence edge of GaN": [{"eV": 0.18, "spin": "both", "filling": 1.0, "largest_shares": {"Ga99": 0.15, "Ga117": 0.11, "H270": 0.09, "Ga105": 0.09}}, {"eV": 3.56, "spin": "both", "filling": 0.0, "largest_shares": {"Ga105": 0.11, "Ga117": 0.08, "H270": 0.05, "Ga99": 0.04}}]}, "top": {"iao_charges": {"H270": 0.07, "H271": -0.14, "Ga117": 0.73, "Ga105": 0.74, "Ga99": 0.63, "Ga131": 0.84}, "localised orbitals over the valence edge of GaN": [{"eV": 0.28, "spin": "both", "filling": 1.0, "largest_shares": {"H271": 0.15, "H270": 0.14, "Ga99": 0.1, "Ga117": 0.06}}, {"eV": 3.47, "spin": "both", "filling": 0.0, "largest_shares": {"Ga105": 0.1, "H270": 0.08, "Ga117": 0.08, "N107": 0.04}}]}, "end": {"iao_charges": {"H270": -0.16, "H271": -0.2, "Ga117": 0.86, "Ga105": 0.83, "Ga99": 0.78, "Ga131": 0.73}, "localised orbitals over the valence edge of GaN": [{"eV": 3.53, "spin": "both", "filling": 0.0, "largest_shares": {"H270": 0.08, "Ga117": 0.08, "Ga105": 0.07, "H271": 0.04}}]}}, "ends_in_HSE06": {"start": [{"atom": "H270", "bonds_angstrom": {"H271": 0.763}}, {"atom": "H271", "bonds_angstrom": {"H270": 0.763}}, {"atom": "Ga117", "bonds_angstrom": {"N98": 1.927, "N103": 1.943, "N130": 1.943}, "bond_angles_degrees": [107.0, 109.0, 111.8]}, {"atom": "Ga105", "bonds_angstrom": {"N88": 1.915, "N107": 1.936, "N120": 1.959}, "bond_angles_degrees": [106.6, 111.9, 114.2]}, {"atom": "Ga99", "bonds_angstrom": {"N87": 1.945, "N128": 1.982, "N100": 1.984}, "bond_angles_degrees": [104.0, 107.7, 109.4]}, {"atom": "Ga131", "bonds_angstrom": {"N132": 1.943, "N155": 1.993, "N148": 2.007, "O200": 2.108}, "bond_angles_degrees": [74.4, 85.6, 117.3, 117.3, 120.9, 129.6]}], "end": [{"atom": "H270", "bonds_angstrom": {"Ga99": 1.731, "Ga105": 1.922}, "bond_angles_degrees": [132.4]}, {"atom": "H271", "bonds_angstrom": {"Ga131": 1.598}}, {"atom": "Ga117", "bonds_angstrom": {"N130": 1.873, "N103": 1.896, "N98": 1.897}, "bond_angles_degrees": [114.4, 115.0, 115.7]}, {"atom": "Ga105", "bonds_angstrom": {"N107": 1.908, "N88": 1.913, "N120": 1.921, "H270": 1.922}, "bond_angles_degrees": [90.0, 105.6, 111.6, 112.7, 115.7, 119.3]}, {"atom": "Ga99", "bonds_angstrom": {"H270": 1.731, "N87": 1.907, "N100": 1.923, "N128": 1.925}, "bond_angles_degrees": [93.9, 108.2, 110.4, 113.8, 114.4, 115.1]}, {"atom": "Ga131", "bonds_angstrom": {"H271": 1.598, "N132": 1.956, "N148": 1.99, "N155": 2.028}, "bond_angles_degrees": [88.3, 105.4, 108.7, 112.4, 117.2, 120.3]}]}, "near_atoms_in_HSE06_angstrom": {"start": {"H271": [0.33, 0.02, 0.17], "H270": [-0.22, 0.11, -0.36], "Ga131": [-0.56, 0.97, 1.69], "N155": [1.15, 0.04, 2.11], "Ga117": [-0.67, -1.91, -1.46], "Ga153": [0.97, -1.91, 1.44], "N130": [-0.62, -2.46, 0.41], "Ga105": [0.96, 0.61, -2.31], "N132": [-0.58, 2.56, 0.58], "Ga137": [2.58, 0.68, 0.65], "N120": [2.48, 0.02, -1.24], "N148": [-2.25, -0.12, 1.78], "Ga99": [-2.08, 0.53, -2.25], "N107": [0.96, 2.55, -2.24], "N103": [0.96, -2.59, -2.29], "Ga149": [1.02, 3.32, 1.47], "N128": [-3.71, -0.03, -1.27], "N100": [-2.17, 2.51, -2.23], "Ga145": [-2.18, 3.22, 1.45], "N98": [-2.25, -2.64, -2.28], "N88": [0.97, -0.03, -4.12], "O200": [-1.86, 2.04, 2.97], "H161": [0.92, 2.87, 2.94], "Si183": [-2.58, 0.6, 3.38], "Ga129": [-0.6, -4.46, 0.37], "N87": [-2.21, -0.05, -4.11], "Ga86": [0.96, -1.99, -4.14], "Ga85": [-2.23, -1.99, -4.14], "Ga69": [-0.63, 0.6, -5.04], "Ga101": [0.96, -4.57, -2.28], "N115": [-0.62, 5.13, -1.37], "Ga97": [-2.22, -4.6, -2.27], "Ga111": [-5.33, 0.61, -2.24]}, "top, those over 0.1 Å from the start": {"H271": [0.0, 0.0, 0.0], "H270": [-0.41, 0.01, -0.82], "Ga131": [-0.51, 0.81, 1.42], "Ga117": [-0.66, -2.03, -1.44], "O200": [-2.04, 2.15, 3.02]}, "end, those over 0.1 Å from the start": {"H271": [-0.01, -0.15, -0.17], "H270": [-0.71, 0.02, -1.96], "Ga131": [-0.47, 0.65, 1.13], "Ga117": [-0.62, -2.16, -1.34], "N130": [-0.63, -2.56, 0.49], "Ga105": [1.07, 0.66, -2.3], "Ga99": [-2.27, 0.65, -2.36], "Ga149": [0.99, 3.24, 1.52], "O200": [-2.18, 2.2, 3.06], "Ga129": [-0.62, -4.56, 0.44]}}, "run_times": ["r²SCAN relaxation in our DFT code (269 atoms): 61 s on 16 vCPUs (AMD EPYC).", "r²SCAN single point with a search for lower states in our DFT code, 4 runs (269 to 270 atoms): 144 to 478 s each on 16 vCPUs (AMD EPYC, Intel Xeon).", "sketches of the reaction's routes from a model of springs: 3 s on 2 vCPUs (Intel Xeon).", "searches for saddles and their ends with a learned potential, and not DFT (270 atoms): 43 s on one shared H100.", "r²SCAN single point in our DFT code, 3 runs (270 atoms): 52 to 69 s each on 16 vCPUs (AMD EPYC, Intel Xeon).", "r²SCAN relaxation of a reaction's end in our DFT code, 8 runs (270 atoms): 109 to 383 s each on 16 vCPUs (AMD EPYC, Intel Xeon, Intel Xeon 6975P-C, Intel Xeon Platinum 8259CL).", "search of the reaction's routes with the learned potential PET-MAD (270 atoms): 1,078 s on 16 vCPUs (Intel Xeon).", "r²SCAN elastic band in our DFT code, 2 runs (270 atoms): 882 to 1,293 s each on 16 vCPUs (AMD EPYC, Intel Xeon 6975P-C).", "HSE06 relaxation in our DFT code (269 atoms): 459 s on 16 vCPUs (AMD EPYC).", "HSE06 single point with a search for lower states in our DFT code (269 atoms): 43 s on one H200.", "HSE06 relaxation of a reaction's end in our DFT code, 2 runs (270 atoms): 565 to 1,082 s each on 16 vCPUs (AMD EPYC 9755, Intel Xeon).", "HSE06 elastic band in our DFT code (270 atoms): 3,413 s on 32 vCPUs (Intel Xeon).", "HSE06 single point with a search for lower states in our DFT code, 3 runs (270 atoms): 928 to 1,178 s each on 32 vCPUs (AMD EPYC, Intel Xeon).", "HISS single point with a search for lower states in our DFT code, 3 runs (270 atoms): 888 to 1,667 s each on 32 vCPUs (AMD EPYC, Intel Xeon).", "HISS single point with a search for lower states in our DFT code (269 atoms): 66 s on one H200.", "r²SCAN displacements of hydrogen in our DFT code, 3 runs (270 atoms): 376 to 545 s each on 16 vCPUs (AMD EPYC, Intel Xeon, Intel Xeon 6975P-C)."]}